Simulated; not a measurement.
{"formula": "La2Au3Sn6", "space_group": "I4mm", "property": "Mössbauer parameters", "of": {"nucleus": "119Sn"}, "method": {"name": "r²SCAN", "program": "dft", "known_error": "In our tests its isomer shifts missed 27 measured ones by 0.12 mm/s on average, and its splittings were typically a quarter off, and too large for tin(II)."}, "notes": ["The parameters are for atoms at rest. Velocities are for the γ ray of 23.87 keV. The splitting has the sign of eQVzz, for the excited level's tabulated quadrupole moment Q of −132 mb (Stone, IAEA, INDC(NDS)-0833, 2021). A site's number counts its element's sites in the structure's order.", "The isomer shift is against CaSnO₃ or SnO₂, from the density at the nucleus by a straight line that is fitted to the measured shifts of 27 sites. How well it ranks similar crystals hasn't been tested.", "Spin–orbit coupling is left out, which can move the gradients at and beside Au and Sn. In our tests it moved some heavy elements' by next to nothing, and Bi's in Bi₂Se₃ by over half."], "structure": {"cell": {"a": 4.586, "c": 27.178}, "sites": [["La", "2a", 0, 0, 0], ["La", "2a", 0, 0, 0.3076], ["Au", "2a", 0, 0, 0.5513], ["Au", "4b", 0, 0.5, 0.4001], ["Sn", "2a", 0, 0, 0.4547], ["Sn", "2a", 0, 0, 0.8386], ["Sn", "4b", 0, 0.5, 0.1086], ["Sn", "4b", 0, 0.5, 0.2148]], "relaxed_in": "r²SCAN", "starting_structure": "a calculated one, made by putting other elements into a structure from the Materials Project or the Crystallography Open Database and relaxing it with the learned potential PET-OMat"}, "values": {"sites": {"Sn1": {"isomer_shift_mm_per_s": 1.7, "quadrupole_splitting_mm_per_s": -0.03}, "Sn2": {"isomer_shift_mm_per_s": 2.09, "quadrupole_splitting_mm_per_s": -0.75, "Vzz_1e21_V_per_m2": 9.08, "asymmetry": 0, "Vzz_axis": "along c"}, "Sn3": {"isomer_shift_mm_per_s": 2.18, "quadrupole_splitting_mm_per_s": 1.01, "Vzz_1e21_V_per_m2": -12.0, "asymmetry": 0.33, "Vzz_axis": "along c (towards a neighbouring Sn)"}, "Sn4": {"isomer_shift_mm_per_s": 2.34, "quadrupole_splitting_mm_per_s": -0.7, "Vzz_1e21_V_per_m2": 8.21, "asymmetry": 0.45, "Vzz_axis": "at right angles to c"}}, "mean_isomer_shift_mm_per_s": 2.14}, "ground_state": {"method": "r²SCAN", "program": "dft", "energy_above_hull_meV_per_atom": 40, "magnetic_order": "none"}, "notes_on_the_results": {"notes": ["At Sn1, a coarser mesh of k-points changes the quadrupole splitting by 0.02 mm/s.", "So its gradient, in 10²¹ V/m², isn't given as a value: Vzz = +0.38 along c (towards a neighbouring Au) and η = 0.", "By Löwdin's projections, Sn2's valence shell holds 1.51 s and 2.97 p electrons, of which the p orbital along the axis of Vzz holds 0.94 electrons, and the two across it 1.02 each on average; Sn3's valence shell holds 1.50 s and 2.67 p electrons, of which the p orbital along the axis of Vzz holds 0.97 electrons, and the two across it 0.85 each on average; Sn4's valence shell holds 1.51 s and 2.52 p electrons, of which the p orbital along the axis of Vzz holds 0.80 electrons, and the two across it 0.86 each on average. These counts move charge from anions to cations, so they compare only between sites with like neighbours, and to about 0.03 electron. In our tests an imbalance of under 0.2 electron followed the gradient poorly. In a few test crystals an s electron was worth about +3.6 mm/s of shift, and a p electron −0.4.", "The remaining notes are on the crystal's structure and ground state.", "The crystal lies 40 meV per atom above another structure of this formula, one built by analogy with a form of La₂Zn₃Ge₆, in space group Cmcm."]}, "run_times": {"this_property": ["r²SCAN single point with electric field gradients (11 atoms, 675 k-points): 20 s on 16 vCPUs (Intel Xeon).", "r²SCAN single point with electric field gradients (11 atoms, 324 k-points): 32 s on 4 vCPUs (AMD EPYC).", "r²SCAN single point (11 atoms, 324 k-points): 42 s on 4 vCPUs (AMD EPYC).", "Together these used 10 vCPU-minutes."]}}